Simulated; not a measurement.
{"formula": "C9H6O4", "space_group": "P2_1/c", "property": "band gap", "method": {"name": "HSE06, without phonons or spin–orbit coupling, but for the values that name the coupling", "program": "dft", "known_error": ""}, "notes": ["Coordinates of k are in the reciprocal axes of the conventional cell."], "values": {"band_gap_eV": 3.73, "gap_type": "direct", "valence_top_at": "Γ", "conduction_bottom_at": "Γ", "least_direct_gap_eV": 3.73, "band_gap_with_spin_orbit_eV": 3.73}, "structure": {"cell": {"a": 6.722, "b": 12.223, "c": 9.068, "beta": 111.35}, "sites": [["C", "4e", -0.0149, 0.1469, 0.1045], ["C", "4e", 0.1112, 0.0313, 0.3093], ["C", "4e", 0.1587, 0.5586, 0.9057], ["C", "4e", 0.1874, 0.1361, 0.363], ["C", "4e", 0.2852, 0.5361, 0.0635], ["C", "4e", 0.313, 0.1586, 0.5181], ["C", "4e", 0.3597, 0.612, 0.1957], ["C", "4e", 0.3586, 0.0678, 0.6183], ["C", "4e", 0.4838, 0.0598, 0.7917], ["H", "4e", 0.0454, 0.1539, 0.0083], ["H", "4e", 0.1025, 0.6397, 0.8629], ["H", "4e", 0.1779, 0.6779, 0.4293], ["H", "4e", 0.3754, 0.2392, 0.5592], ["H", "4e", 0.3505, 0.5855, 0.6755], ["H", "4e", 0.412, 0.1046, 0.8641], ["O", "4e", -0.0081, 0.0347, 0.1517], ["O", "4e", 0.1222, 0.2073, 0.2399], ["O", "4e", 0.3278, 0.7094, 0.2012], ["O", "4e", 0.4809, 0.5555, 0.328]], "relaxed_in": "r²SCAN+rVV10", "starting_structure": "a measured one from the Crystallography Open Database"}, "ground_state": {"method": "r²SCAN+rVV10", "program": "dft", "energy_above_hull_meV_per_atom": 270, "band_gap_eV": 2.93, "magnetic_order": "none"}, "notes_on_the_results": {"notes": ["The valence bands are as high at a point near k = (0, 0, 0.27), to within 0.01 eV.", "Spin–orbit coupling doesn't change the gap in r²SCAN on this structure, and so is taken not to change HSE06's.", "The remaining notes are on the crystal's structure and ground state.", "Its volume ends 8% smaller than in the measured structure from which it began. The calculation leaves out thermal and zero-point expansion."]}, "run_times": {"this_property": ["HSE06 single point with band energies (76 atoms, 18 k-points, bands at 7 k-points): 33 s on 32 vCPUs (Intel Xeon).", "r²SCAN single point, 2 runs (76 atoms): 12 s (20 k-points) and 23 s (60 k-points) on 16 vCPUs (Intel Xeon).", "r²SCAN single point with band energies, 2 runs (76 atoms, 20 k-points): 15 s (bands at 16 k-points) and 37 s (bands at 68 k-points) on 16 vCPUs (Intel Xeon).", "r²SCAN+SOC single point with band energies (76 atoms, 20 k-points, with a search for the band edges over many further k-points): 33 s on 16 vCPUs (Intel Xeon).", "Together these used 50 vCPU-minutes.", "Of these, the runs added for a study of the band edges with spin–orbit coupling (methods run: r²SCAN, r²SCAN+SOC) used 32 vCPU-minutes.", "A calculation may also rest on runs that weren't added for it."]}}